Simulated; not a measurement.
{"formula": "SiC", "space_group": "P6_3mc", "property": "self-trapping of a carrier as a small polaron", "of": {"carrier": "electron"}, "method": {"name": "r²SCAN supercell at one k-point, searched from several distortions in PBEsol, with the carrier's self-interaction avoided by taking its energy from an orbital of the distorted, neutral cell and its forces from a run with a twentieth of it", "program": "VASP 6.6.1, with our DFT code for the permittivities", "known_error": "In 34 cases in oxides and halides, of which only three were free holes, it agreed with measurement on whether a carrier traps itself."}, "notes": ["A starting distortion around a single atom was calculated for Si, and for no other element.", "The remaining notes are on the crystal's structure and ground state.", "The gap in r²SCAN is typically 20 to 30% too narrow, by our tests."], "caution": "Some of these results are doubtful; see the notes after them.", "values": {"trapping_energy_eV": 0.0}, "structure": {"cell": {"a": 3.075, "c": 5.048}, "sites": [["Si", "2b", "1/3", "2/3", 0], ["C", "2b", "1/3", "2/3", 0.3758]], "relaxed_in": "r²SCAN", "starting_structure": "a measured one from the Crystallography Open Database"}, "ground_state": {"method": "r²SCAN", "program": "our DFT code", "energy_above_hull_meV_per_atom": 0, "magnetic_order": "none"}, "notes_on_the_results": {"notes": ["The supercell has 64 atoms, and its images lie 9.6 Å apart. In that cell, at one mean-value k-point, away from Γ, VASP relaxed two starting distortions with PBEsol, in which none bound the electron, and then the likeliest of them with r²SCAN. In r²SCAN, at that k-point, the undistorted cell's lowest empty orbital is 77% on Si and 23% on C, counting only what lies within spheres about the atoms, which would miss much of it if it is s-like.", "No self-trapped electron was found. From the likeliest starting structure it spread too far to count as localised in both functionals, even when the forces that it exerts on the atoms were artificially increased. So the trapping energy is given as 0. A large polaron, wider than the cell, isn't ruled out.", "Another form of this crystal is 4 meV per atom lower, so this one may be unstable to a distortion that this supercell can't hold.", "The remaining notes are on the crystal's structure and ground state.", "Another structure of this formula is level with the crystal within the error of its estimate. The estimate rests on a stored DFT result in VASP's r²SCAN, shifted by a fit to the scale of our DFT code's r²SCAN. Only the shift depends on a structure that a learned potential relaxed."]}, "run_times": {"this_property": ["Our DFT code, r²SCAN single point (4 atoms, 320 k-points): 3 s on 4 vCPUs (AMD EPYC).", "Our DFT code, r²SCAN DFPT Γ-point phonons, permittivity and Born charges with their ground state (4 atoms, 320 k-points, 320-point k-mesh for the density and further k-points of its own for the field's response): 12 s on 4 vCPUs (AMD EPYC)."]}}